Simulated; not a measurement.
{"property": "how strain changes a hop's barrier", "host": "fcc Ag", "formula": "Ag", "defect": "Cu on a site of Ag paired with a vacancy of Ag", "symbol": "Cu_Ag–v_Ag", "method": "Plane-wave PAW DFT, in a supercell of 108 sites with 4×4×4 k-points, Methfessel–Paxton smearing of 0.2 eV and the defect's own symmetry, at 0 K and without vibrations, dispersion or spin–orbit coupling. The starts are the lowest form and the highest saddle of the lowest path for long-range travel that a search with elastic bands had found in r²SCAN, without strain and with an older build. That path keeps the vacancy within 4.2 Å of the guest. PBEsol relaxed the atoms to 0.005 eV/Å without strain, and to 0.01 at each strain of the series. The saddle, to twice those forces, came from a minimum-mode search on 2×2×2 k-points that tested its curvature and order once but not its ends, and was mostly followed by relaxations across that mode and our own Newton steps along it. r²SCAN and RPBE each moved the atoms again, without strain. Each method has its own lattice and elastic constants, and its cutoff's middle is 390 eV in PBEsol, 450 eV in r²SCAN and 390 eV in RPBE. Each relaxed cell was searched for lower electronic states of that symmetry. A strained one starts from the unstrained structure and magnetic order, so another form may come lower under strain. Dipoles come from the stress less the perfect supercell's, averaged over the defect's own symmetry.", "known_error": "This kind missed its check against measurements. The main methods missed five measured migration volumes, all small and four of them in metals, by 93% of their mean size on average, and one in its sign. PBEsol came within 15% on average of ten activation volumes of diffusion in Cu, Ag, Au and Al, but those are mostly the vacancy's formation. Five interstitials' anisotropies at rest in bcc metals came within 4% on average, though four were measured only as one range. No compound or saddle's anisotropy was checked. The k-mesh suits the barrier and the migration volume, in which its error mostly cancels, but is coarse for each state's own relaxation volume and dipole. ", "definitions": "Strain and stress are positive in tension. The conventional cell's a lies along x and its b in the plane of x and y, and tensors are listed as xx, yy, zz, yz, xz and xy. The elastic dipole is minus the formation energy's slope in the strain, with the atoms' chemical potentials fixed. The relaxation volume is that energy's slope in the pressure, where 1 Å³ is 6.24 meV/GPa. It's the crystal's change of volume at a fixed number of sites. An atom's listed neighbours are only its nearest, and may leave out bonds that are over about a tenth longer. So these volumes and the series leave out the new site that a vacancy's atom may take elsewhere, which its formation volume and enthalpy would include. The barrier is the saddle's energy over the lowest form's, which needn't lie beside it, and leaves out the defect's formation. The migration dipole is the saddle's less the mean over the lowest form's orientations, and a positive migration volume means that pressure raises the barrier. Under biaxial strain the crystal is a film on the named plane with a free face, and under uniaxial stress a bar along the named direction with free sides, both by linear elasticity. Slopes are for the printed orientation under each equivalent plane or direction. The series takes at each sign the one that lowers the energy most, as if the defect could turn, and does so for the form and the saddle separately, so it gives the easiest copy of this hop, which needn't be enough for long-range travel. The barrier's slopes hold only while a strain splits the lowest form's orientations by less than kT.", "notes": ["In this host even 6×6×6 k-points leave a solute's relaxation volume somewhat uncertain. ", "Another saddle on the path lay within 0.15 eV of this one, and could become the highest under strain.", "Another form lay within 0.15 eV of the lowest, and could fall below it under strain.", "Another path's top lay within 0.15 eV of this saddle, and could come lower under strain."], "host_crystal": {"space_group": "Fm-3m", "a_b_c_Å": {"PBEsol": [4.054, 4.054, 4.054], "r²SCAN": [4.105, 4.105, 4.105], "RPBE": [4.211, 4.211, 4.211]}, "volume_per_atom_Å3": {"PBEsol": 16.65, "r²SCAN": 17.29, "RPBE": 18.67}, "bulk_modulus_GPa": {"PBEsol": 119, "r²SCAN": 103, "RPBE": 74}, "elastic_constants_in_PBEsol_GPa": {"C11": 144, "C12": 106, "C44": 53}}, "lowest_form": {"structure_in_PBEsol": {"point_group_within_0.04_Å": "4mm", "in_words": "One Cu has 12 Ag at 2.81 to 2.84 Å, and lies on a site of Ag, which in the perfect crystal has 12 neighbours at a mean 2.87 Å. A site of Ag, which in the perfect crystal has 12 neighbours at a mean 2.87 Å, is empty, with 12 Ag at 2.82 to 2.83 Å from its middle.", "nearest_atoms_Å": ["Cu 2.02 0.00 0.00", "Ag 0.01 1.97 0.00", "Ag 0.01 0.00 1.97", "Ag 2.03 1.99 1.99", "Ag -2.01 1.99 1.99", "Ag 0.01 -1.97 0.00", "Ag 2.03 -1.99 1.99", "Ag 0.01 0.00 -1.97", "Ag 2.03 1.99 -1.99", "Ag -2.01 -1.99 1.99", "Ag -2.01 1.99 -1.99", "Ag 2.03 -1.99 -1.99", "Ag -2.01 -1.99 -1.99", "Ag -4.02 2.00 0.00", "Ag -4.02 0.00 2.00", "Ag -4.02 -2.00 0.00", "Ag -4.02 0.00 -2.00", "Ag 4.03 1.99 0.00", "Ag 4.03 0.00 1.99", "Ag 4.03 -1.99 0.00"]}, "Bader_charges_and_volumes_in_PBEsol": "Cu +0.13 e and 13.3 Å³", "elastic_dipole_eV": {"PBEsol": [-7.5, -7.5, -7.5, 0.0, 0.0, 0.0], "r²SCAN": [-7.2, -7.2, -7.2, 0.0, 0.0, 0.0], "RPBE": [-5.0, -5.0, -5.0, 0.0, 0.0, 0.0]}, "relaxation_volume_Å3": {"PBEsol": -10.1, "r²SCAN": -11.2, "RPBE": -10.8}}, "saddle": {"structure_in_PBEsol": {"point_group_within_0.04_Å": "mmm", "in_words": "One Cu lies between the sites, with 4 Ag at 2.55 Å. A site of Ag, which in the perfect crystal has 12 neighbours at a mean 2.87 Å, is empty, with 11 Ag at 2.73 to 2.92 Å from its middle. A second has the same distances.", "nearest_atoms_Å": ["Cu 0.00 0.00 0.00", "Ag -1.01 -1.01 2.11", "Ag 1.01 1.01 2.11", "Ag -1.01 -1.01 -2.11", "Ag 1.01 1.01 -2.11", "Ag -2.92 -0.94 0.00", "Ag 0.94 2.92 0.00", "Ag 2.92 0.94 0.00", "Ag -0.94 -2.92 0.00", "Ag -3.00 3.00 0.00", "Ag 3.00 -3.00 0.00", "Ag -3.00 1.01 2.02", "Ag -1.01 3.00 2.02", "Ag 3.00 -1.01 2.02", "Ag 1.01 -3.00 2.02", "Ag -3.00 1.01 -2.02", "Ag -1.01 3.00 -2.02", "Ag 3.00 -1.01 -2.02", "Ag 1.01 -3.00 -2.02"]}, "Bader_charges_and_volumes_in_PBEsol": "Cu +0.15 e and 16.1 Å³", "elastic_dipole_eV": {"PBEsol": [-6.7, -6.7, -2.4, 0.0, 0.0, -0.8], "r²SCAN": [-6.3, -6.3, -2.5, 0.0, 0.0, -0.8], "RPBE": [-4.3, -4.3, -0.9, 0.0, 0.0, -0.7]}, "relaxation_volume_Å3": {"PBEsol": -7.1, "r²SCAN": -7.8, "RPBE": -6.8}}, "hop": {"largest_moves_between_its_ends": "Cu by (-2.1, 2.1, 0.0) Å", "barrier_eV": {"PBEsol": 0.71, "r²SCAN": 0.62, "RPBE": 0.56}, "migration_dipole_eV": {"PBEsol": [0.8, 0.8, 5.1, 0.0, 0.0, -0.8], "r²SCAN": [0.9, 0.9, 4.7, 0.0, 0.0, -0.8], "RPBE": [0.7, 0.7, 4.1, 0.0, 0.0, -0.7]}, "migration_volume_Å3": {"PBEsol": 3.0, "r²SCAN": 3.3, "RPBE": 4.0}, "slopes_of_the_barrier": {"meV_per_%_of_biaxial_strain": {"(1 1 1), (1 1 -1)": {"PBEsol": -35, "r²SCAN": -34, "RPBE": -29}, "(1 -1 -1), (1 -1 1)": {"PBEsol": -16, "r²SCAN": -13, "RPBE": -13}}, "meV_per_%_of_strain_under_uniaxial_stress": {"[1 0 0], [0 1 0]": {"PBEsol": 17, "r²SCAN": 15, "RPBE": 13}, "[0 0 1]": {"PBEsol": -44, "r²SCAN": -40, "RPBE": -35}}}, "classical_rates_with_an_assumed_prefactor_of_1e13_per_s": {"at_400_°C": {"log10_of_hops_per_s": {"PBEsol": 7.7, "r²SCAN": 8.3, "RPBE": 8.8}, "factor_at_1_GPa_of_pressure": {"PBEsol": 0.72, "r²SCAN": 0.7, "RPBE": 0.65}, "range_of_the_methods_in_decades": 1.2}}}, "agreement_of_the_methods": "Each of the defect's volumes and slopes has 3 methods. Of the 7 that aren't close to zero, they agree on every sign, and their range is a median 16% of the largest size.", "series_in_PBEsol": {"hydrostatic_pressure": {"volume_change_%": [-1.5, 0.0, 1.5], "pressure_GPa": [1.87, 0.0, -1.7], "lowest_form": {"mean_distance_from_Cu_to_its_12_nearest_Ag_Å": [2.806, 2.82, 2.834], "mean_distance_from_an_empty_site_of_Ag_to_its_neighbours_Å": [2.81, 2.826, 2.842]}, "saddle": {"mean_distance_from_Cu_to_its_4_nearest_Ag_Å": [2.534, 2.546, 2.559], "mean_distance_from_an_empty_site_of_Ag_to_its_neighbours_less_any_that_has_left_its_site_Å": [2.829, 2.845, 2.86]}, "barrier_eV": [0.747, 0.712, 0.679]}, "biaxial_strain_on_(1 1 1)_unless_another_is_named": {"strain_%": [-2.0, -1.0, 0.0, 1.0, 2.0], "stress_GPa": [-4.72, -2.18, 0.0, 1.84, 3.35], "volume_change_per_unit_strain": 1.12, "lowest_form": {"mean_distance_from_Cu_to_its_12_nearest_Ag_Å": [2.799, 2.809, 2.82, 2.83, 2.84], "mean_distance_from_an_empty_site_of_Ag_to_its_neighbours_Å": [2.799, 2.812, 2.826, 2.839, 2.853]}, "saddle": {"plane": ["(1 -1 -1)", "(1 -1 -1)", null, "(1 1 1)", "(1 1 1)"], "mean_distance_from_Cu_to_its_4_nearest_Ag_Å": [2.526, 2.535, 2.546, 2.555, 2.563], "mean_distance_from_an_empty_site_of_Ag_to_its_neighbours_less_any_that_has_left_its_site_Å": [2.819, 2.832, 2.845, 2.856, 2.867]}, "barrier_eV": [0.739, 0.728, 0.712, 0.679, 0.649]}, "uniaxial_stress_along_[1 0 0]_unless_another_is_named": {"strain_%": [-1.0, 0.0, 1.0], "stress_GPa": [-0.51, 0.0, 0.56], "volume_change_per_unit_strain": 0.15, "lowest_form": {"mean_distance_from_Cu_to_its_12_nearest_Ag_Å": [2.818, 2.82, 2.821], "mean_distance_from_an_empty_site_of_Ag_to_its_neighbours_Å": [2.823, 2.826, 2.828]}, "saddle": {"direction": ["[1 0 0]", null, "[0 0 1]"], "mean_distance_from_Cu_to_its_4_nearest_Ag_Å": [2.55, 2.546, 2.558], "mean_distance_from_an_empty_site_of_Ag_to_its_neighbours_less_any_that_has_left_its_site_Å": [2.843, 2.845, 2.847]}, "barrier_eV": [0.695, 0.712, 0.669]}}, "run_times": ["PBEsol relaxation and search for lower states of the perfect supercell, in the DFT code (108 atoms): 141 s on 16 vCPUs (AMD EPYC).", "PBEsol relaxation and search for lower states, in the DFT code (107 atoms): 418 s on 16 vCPUs (Intel Xeon 6975P-C).", "PBEsol relaxations and searches for lower states under strain of the perfect supercell, in the DFT code, 5 runs (108 atoms): 257 to 901 s each on 16 vCPUs (AMD EPYC).", "PBEsol relaxations and searches for lower states under strain, in the DFT code, 2 runs (107 atoms): 755 to 1,450 s each on 16 vCPUs (Intel Xeon).", "PBEsol relaxations and searches for lower states under strain, in the DFT code, in which at least one calculation stopped for want of memory (107 atoms): 624 s on 16 vCPUs (Intel Xeon).", "PBEsol relaxations and searches for lower states under strain, in the DFT code (107 atoms): 2,133 s on 32 vCPUs (Intel Xeon).", "PBEsol saddle search, in the DFT code (107 atoms): 1,076 s on 16 vCPUs (Intel Xeon).", "PBEsol saddle search and search for lower states, in the DFT code (107 atoms): 828 s on 16 vCPUs (Intel Xeon).", "PBEsol saddle searches and searches for lower states under strain, in the DFT code, 3 runs (107 atoms): 663 to 2,236 s each on 16 vCPUs (AMD EPYC, Intel Xeon).", "r²SCAN relaxation and search for lower states of the perfect supercell, in the DFT code (108 atoms): 236 s on 16 vCPUs (AMD EPYC).", "r²SCAN relaxation and search for lower states, in the DFT code (107 atoms): 446 s on 16 vCPUs (AMD EPYC).", "r²SCAN saddle search and search for lower states, in the DFT code (107 atoms): 1,326 s on 16 vCPUs (Intel Xeon).", "RPBE relaxation and search for lower states of the perfect supercell, in the DFT code (108 atoms): 69 s on 16 vCPUs (AMD EPYC).", "RPBE relaxation and search for lower states, in the DFT code (107 atoms): 247 s on 16 vCPUs (Intel Xeon).", "RPBE saddle search and search for lower states, in the DFT code (107 atoms): 340 s on 16 vCPUs (Intel Xeon)."]}